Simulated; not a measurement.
{"material": "amorphous Zn₆₁Sn₃₉ oxide", "family": "amorphous oxide semiconductors", "design": {"base": "Zn", "second": "Sn", "second_percent": 39, "third": null, "third_percent": 0, "fourth": null, "fourth_percent": 0}, "nominal_atomic_percent": {"O": 58.16, "Sn": 16.32, "Zn": 25.52}, "method": "One cell of this glass, which learned potentials quenched from the melt and DFT then relaxed. One cell's values scatter about the glass's. Springs kept the hot anions from pairing. So fast a quench leaves more disorder than a real glass has, and the composition may really crystallise or unmix. VASP then calculated the cells in r²SCAN+rVV10 at one k-point, without spin. A cell counts as relaxed if no force is over 0.15 eV/Å. A learned potential proposes how the ions follow a strain or a field, and directions in which it slides are pinned. That can leave one cell's modulus a fifth too high. The moduli are Voigt's averages, an upper bound. Neighbours are counted within 1.32 times the cation's usual distance to its three nearest anions, and their means are over the cations. The mean bond length averages each kind of bond's median. The formation energy is from the elements' crystals and molecules, whose runs had their own cutoff and k-meshes, with no correction. The electrons' responses are plain r²SCAN's. ε∞ is from our DFT code, by perturbation theory on a 3×3×3 mesh, with the cells as VASP had relaxed them. The ions' part of κ is VASP's, with Born charges from a finite field at one k-point. The spectrum is VASP's, of independent electrons on a 3×3×3 mesh, with the empty bands raised by HSE06's shift. Tauc's line is fitted where α is 30,000 to 200,000 per cm, and no gap is given where it ends well below the cells' lowest transitions. The index is at 633 nm, from our DFT code's ε∞, with that spectrum's dispersion.", "check_against_measurements": {"summary": "Against measurements on dense films and bulk glasses of oxides and oxynitrides, this method's mean error, and its root-mean-square error in a change, were: density 1% low and 5% (45 cases); Young's modulus 18% low and 21% (29 cases); index 1% high and 3% (34 cases); dielectric constant κ 3% low and 37% (76 cases); Tauc gap 13% low and 23% (31 cases, and 1 with no value). Over amorphous materials of all sorts, they were 1% high and 2% for 50 bond lengths, and 1% high and 13% for 53 coordination numbers. No formation energy or thermal conductivity was compared. Those cases had ε∞ from VASP's finite field at one k-point, so the index and κ with our DFT code's ε∞ haven't been compared with measurements.", "properties": {"density": {"bar": "met", "least_change_taken_as_resolved": "12%"}, "Young's modulus": {"bar": "missed, with an error in a change of 21% (23% among films), against a bar of 11% and 64% for predicting no change", "least_change_taken_as_resolved": "26%"}, "refractive index": {"bar": "missed, with an error in a change of 4.1% among films, against a bar of 3.5% and 19% for predicting no change", "least_change_taken_as_resolved": "7%"}, "dielectric constant κ": {"bar": "missed, with an error in a change of 37% (45% among films), against a bar of 15% and 90% for predicting no change", "least_change_taken_as_resolved": "57%"}, "mean bond length": {"bar": "missed, with an error in a change of 2.7% among films, against a bar of 2% and 22% for predicting no change", "least_change_taken_as_resolved": "4%"}, "mean coordination number": {"bar": "missed, with an error in a change of 13% (15% among films), against a bar of 10% and 69% for predicting no change", "least_change_taken_as_resolved": "17%"}}}, "atoms_in_the_cell": {"O": 57, "Sn": 16, "Zn": 25}, "density_g_per_cm3": 6.199, "youngs_modulus_gpa": 122.325, "mean_coordination": 4.902, "mean_bond_length_angstrom": 2.024, "formation_energy_ev_per_atom": -1.685, "static_dielectric_constant": 14.372, "refractive_index": 2.125, "bulk_modulus_gpa": 124.962, "shear_modulus_gpa": 45.751, "electronic_dielectric_constant": 4.284, "hse06_gap_between_levels_at_gamma_ev": 2.489, "failures": [], "structure_from_the_learned_potential": {"cubic_cell_side_angstrom": 10.636, "positions_angstrom": {"O": [[6.906, 5.802, 5.345], [10.555, 9.36, 4.489], [6.649, 10.001, 8.944], [8.695, 4.213, 3.074], [3.682, 1.972, 6.235], [6.566, 2.307, 7.726], [8.943, 3.744, 6.85], [3.532, 5.345, 2.514], [9.433, 2.137, 4.303], [7.945, 8.486, 4.982], [5.366, 3.346, 10.343], [2.723, 2.609, 1.468], [2.174, 5.034, 10.615], [1.121, 9.126, 9.067], [9.848, 6.269, 4.978], [0.897, 1.363, 6.841], [1.352, 10.007, 1.78], [6.794, 0.607, 3.927], [3.328, 6.599, 5.362], [9.51, 10.404, 9.545], [3.997, 9.069, 9.494], [4.996, 4.43, 7.32], [0.927, 7.597, 6.406], [10.43, 6.188, 8.935], [4.338, 2.184, 3.223], [4.008, 0.021, 1.306], [5.734, 10.515, 6.162], [5.58, 7.817, 7.314], [7.113, 1.955, 1.685], [5.036, 8.151, 3.928], [6.628, 6.175, 2.488], [1.379, 0.976, 10.177], [0.345, 3.645, 9.089], [8.885, 8.212, 7.703], [0.398, 7.604, 0.731], [2.772, 3.305, 8.753], [1.2, 1.649, 3.609], [1.437, 7.298, 3.366], [3.156, 9.506, 6.698], [3.276, 7.794, 1.107], [6.326, 9.33, 1.276], [1.459, 4.203, 4.243], [8.437, 4.71, 0.091], [8.762, 0.503, 6.743], [0.372, 5.064, 1.903], [3.339, 10.505, 4.227], [9.381, 10.278, 2.141], [8.403, 7.528, 10.314], [8.661, 2.399, 9.45], [9.012, 7.319, 2.459], [5.93, 6.719, 10.216], [10.418, 2.478, 1.232], [4.421, 0.848, 8.954], [1.486, 4.797, 6.76], [7.397, 5.3, 8.289], [3.041, 6.654, 8.477], [6.349, 3.029, 5.009]], "Sn": [[1.988, 6.291, 1.609], [9.982, 8.257, 9.438], [4.715, 2.744, 8.498], [10.61, 3.411, 3.079], [9.141, 4.392, 8.8], [8.177, 6.018, 3.766], [9.69, 8.099, 5.893], [1.603, 5.276, 8.694], [2.659, 0.813, 2.538], [1.553, 2.94, 10.555], [1.369, 6.049, 5.122], [5.127, 1.372, 4.923], [4.871, 9.798, 7.808], [6.901, 4.13, 6.608], [7.926, 0.826, 8.518], [10.617, 8.582, 2.55]], "Zn": [[2.425, 9.588, 0.052], [7.127, 7.35, 8.651], [9.781, 2.121, 6.241], [3.076, 3.679, 3.232], [7.583, 10.348, 5.438], [2.167, 8.242, 7.739], [10.228, 0.484, 3.824], [2.321, 0.476, 5.829], [6.461, 4.905, 10.229], [4.624, 8.954, 2.207], [7.041, 7.531, 1.097], [9.559, 6.075, 0.925], [6.238, 7.757, 5.484], [5.186, 2.397, 1.38], [0.587, 0.403, 8.508], [7.59, 2.56, 3.579], [10.391, 0.489, 0.655], [4.312, 6.199, 7.004], [4.139, 7.204, 10.064], [4.9, 6.321, 3.296], [2.094, 2.985, 6.817], [7.423, 10.614, 2.173], [3.406, 8.564, 4.919], [8.482, 2.855, 0.719], [5.332, 10.308, 10.481]]}}, "structure_relaxed_by_dft": {"cubic_cell_side_angstrom": 10.6, "positions_angstrom": {"O": [[6.863, 5.792, 5.325], [10.532, 9.342, 4.489], [6.638, 9.935, 8.909], [8.661, 4.217, 3.055], [3.697, 1.955, 6.265], [6.549, 2.283, 7.667], [8.921, 3.75, 6.811], [3.526, 5.321, 2.513], [9.381, 2.143, 4.281], [7.932, 8.438, 4.948], [5.339, 3.331, 10.283], [2.748, 2.589, 1.45], [2.169, 5.012, 10.586], [1.107, 9.107, 9.023], [9.814, 6.244, 4.975], [0.891, 1.359, 6.807], [1.346, 9.978, 1.77], [6.778, 0.614, 3.917], [3.338, 6.545, 5.309], [9.466, 10.373, 9.531], [3.975, 9.03, 9.461], [4.972, 4.408, 7.276], [0.944, 7.573, 6.384], [10.395, 6.169, 8.903], [4.317, 2.163, 3.233], [4.0, 0.023, 1.301], [5.737, 10.467, 6.15], [5.556, 7.787, 7.293], [7.057, 1.944, 1.659], [5.024, 8.144, 3.922], [6.588, 6.15, 2.491], [1.394, 0.96, 10.128], [0.336, 3.624, 9.059], [8.857, 8.19, 7.681], [0.405, 7.58, 0.726], [2.758, 3.289, 8.721], [1.184, 1.653, 3.589], [1.441, 7.285, 3.366], [3.151, 9.463, 6.672], [3.263, 7.775, 1.112], [6.311, 9.294, 1.275], [1.449, 4.184, 4.232], [8.406, 4.692, 0.091], [8.768, 0.474, 6.721], [0.372, 5.053, 1.906], [3.32, 10.467, 4.228], [9.343, 10.246, 2.145], [8.372, 7.496, 10.289], [8.624, 2.392, 9.405], [8.99, 7.303, 2.456], [5.902, 6.694, 10.182], [10.389, 2.472, 1.216], [4.422, 0.836, 8.936], [1.48, 4.783, 6.733], [7.363, 5.291, 8.252], [3.04, 6.611, 8.451], [6.31, 3.041, 4.976]], "Sn": [[1.99, 6.271, 1.608], [9.948, 8.228, 9.418], [4.694, 2.724, 8.439], [10.567, 3.404, 3.066], [9.105, 4.385, 8.768], [8.142, 6.017, 3.759], [9.671, 8.079, 5.882], [1.597, 5.25, 8.664], [2.65, 0.803, 2.54], [1.562, 2.922, 10.513], [1.365, 6.026, 5.099], [5.119, 1.363, 4.921], [4.855, 9.756, 7.785], [6.88, 4.125, 6.576], [7.892, 0.815, 8.476], [10.587, 8.566, 2.542]], "Zn": [[2.416, 9.607, 0.022], [7.092, 7.347, 8.628], [9.743, 2.121, 6.212], [3.075, 3.659, 3.236], [7.579, 10.306, 5.407], [2.176, 8.207, 7.731], [10.176, 0.491, 3.823], [2.303, 0.457, 5.825], [6.435, 4.887, 10.19], [4.607, 8.903, 2.19], [7.006, 7.493, 1.1], [9.52, 6.056, 0.923], [6.211, 7.761, 5.469], [5.12, 2.37, 1.346], [0.558, 0.408, 8.469], [7.543, 2.575, 3.54], [10.348, 0.495, 0.654], [4.309, 6.178, 6.975], [4.112, 7.167, 10.04], [4.875, 6.28, 3.364], [2.088, 2.977, 6.772], [7.392, 10.584, 2.166], [3.379, 8.524, 4.895], [8.439, 2.839, 0.711], [5.331, 10.269, 10.452]]}}, "run_times": ["r²SCAN response to a field in our DFT code, 4 runs (98 atoms): 26 to 34 s each on one H100."]}